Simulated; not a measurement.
{"formula": "MnB4", "space_group": "P2_1/c", "property": "relaxed structure and ground state", "method": {"name": "vdW-DF3-opt2", "program": "VASP 6.6.1", "in_general": "The crystal is relaxed with density functional theory in VASP, a plane-wave PAW code, using vdW-DF3-opt2, a nonlocal van der Waals functional, with spin. DFT starts from a learned potential's guess (PET-MAD or PET-OMat) where that lies near the starting structure, and from the starting structure too where the guess goes far. A few collinear magnetic orders are tried wherever a moment survives, and the relaxation keeps the starting symmetry unless such an order lowers it. All this is at 0 K, for perfectly ordered crystals, without zero-point energy, spin–orbit coupling or a Hubbard U. VASP gives the energies, forces and stresses, and our own optimiser moves the atoms and the cell, with the stress corrected for the finite cutoff."}, "values": {"volume_Å3_per_atom": 7.17, "density_g_per_cm3": 4.55, "formation_energy_eV_per_atom": -0.311, "band_gap_eV": 0.0, "magnetic_order": "none"}, "structure": {"cell": {"a": 5.423, "b": 5.342, "c": 5.456, "beta": 114.88}, "sites": [["Mn", "4e", 0.2293, 0.0005, 0.223], ["B", "4e", 0.1355, 0.6863, 0.3617], ["B", "4e", 0.1707, 0.1302, 0.8246], ["B", "4e", 0.3374, 0.6301, 0.1576], ["B", "4e", 0.3705, 0.1806, 0.6252]], "relaxed_in": "vdW-DF3-opt2", "starting_structure": "a calculated one from the Materials Project", "before_relaxation": {"space_group": "P2_1/c", "cell": {"a": 5.422, "b": 5.327, "c": 5.455, "beta": 114.82}, "sites": [["Mn", "4e", 0.2287, 0.0006, 0.2223], ["B", "4e", 0.1352, 0.6871, 0.362], ["B", "4e", 0.1707, 0.1299, 0.8244], ["B", "4e", 0.3367, 0.6293, 0.1582], ["B", "4e", 0.3706, 0.1814, 0.6255]]}}, "notes_on_the_results": {"notes": ["Relaxed MnB₄: space group P2_1/c, 20 atoms in the primitive cell, 7.17 Å³ per atom, 4.55 g/cm³", "Neighbours: Mn has 12 B at 1.99 to 2.30 Å and 1 Mn at 2.65 Å. B1 has 4 B at 1.72 to 1.89 Å and 3 Mn (1 at 1.99, 1 at 2.07 and 1 at 2.08 Å). B2 has 5 B at 1.72 to 2.07 Å and 3 Mn (1 at 2.11, 1 at 2.17 and 1 at 2.19 Å). B3 has 5 B at 1.69 to 2.07 Å and 3 Mn (1 at 2.14, 1 at 2.27 and 1 at 2.30 Å). B4 has 4 B at 1.69 to 1.85 Å and 3 Mn (1 at 2.03, 1 at 2.20 and 1 at 2.22 Å).", "DFT ends in this structure both from the starting structure and from a learned potential's guess.", "Formation energy: −0.311 eV per atom, from antiferromagnetic fcc Mn (space group Fm-3m, not its usual form) and α-rhombohedral B (space group R-3m).", "Magnetism: no moments. No lower state came from starting with parallel or opposed spins.", "Band gap (vdW-DF3-opt2): none, as the valence and conduction bands overlap, by at least 0.08 eV. The density of states at the Fermi level, averaged over about 0.1 eV, is 0.03 per eV per atom."]}, "run_times": {"this_calculation": ["VASP, vdW-DF3-opt2 single point, 20 runs: from 45 s (20 atoms, 32 k-points, spin-polarised, light settings) to 12 min (40 atoms, 72 k-points, spin-polarised, light settings) on 32 vCPUs (AMD EPYC), summing to 75 min.", "The learned potential PET-OMat, finite-difference Hessian to precondition DFT's relaxation, 2 runs (20 atoms): 10 to 12 s each on 4 vCPUs (AMD EPYC).", "VASP, vdW-DF3-opt2 relaxation, 2 runs (20 atoms): 2.1 min (56 k-points, 4 steps) and 5.1 min (144 k-points, 6 steps) on 32 vCPUs (AMD EPYC).", "VASP, vdW-DF3-opt2 single point with band energies (20 atoms, 300 k-points, bands at 1,031 k-points): 11 min on 32 vCPUs (AMD EPYC).", "Together these used 50 vCPU-hours."]}}